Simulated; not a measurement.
{"formula": "La2Ir4GeP3", "space_group": "P-4m2", "property": "optical response and colour of a metal", "method": {"name": "r²SCAN", "program": "dft", "known_error": "In our tests on 21 metals, its reflectance near 633 nm missed the measured one by 4 percentage points in the median, but by 19 to 28 in copper, TiN and AuAl₂, and in an earlier test by 38 in VN."}, "notes": ["The spectrum is that of independent particles, without local fields or spin–orbit coupling. The free electrons' damping isn't calculated, but taken as 0.1 eV. The transitions between bands are smeared by 0.1 eV, and their lifetimes, which would smooth peaks and dips, are left out.", "A reflectance is a flat surface's at normal incidence, and the colour is that of its mirror reflection in daylight. They and ε are means over polarisations. The film is free-standing and has that mean ε, and the sunlight is AM1.5G. The sphere is far smaller than the wavelength, and a value for a range is a mean over photon energy.", "r²SCAN misplaces the f levels of La, so the transitions from or to them are unreliable.", "The lowest plasmon is taken as the first energy at which ε₁ rises through zero with an ε₂ under 2, or under 5 if that zero is sharp. The strongest peak of energy loss can lie far higher. Over 8 eV ε₁ often grazes zero, so the plasmon can be many eV wide, and another zero could have counted. Its energy hasn't been tested against measurement."], "values": {"unscreened_plasma_energy_of_free_electrons_eV": 3.54, "least_unscreened_plasma_energy_over_polarisations_eV": 2.37, "polarisation_of_plasmon_and_onset": "across c", "lowest_plasmon_eV": 18.16, "interband_onset_eV": null, "reflectance_percent": {"450 nm": 41, "550 nm": 42, "633 nm": 45, "650 nm": 45}, "permittivity_at_633_nm": {"ε1": 3.8, "ε2": 14}, "interband_ε2": {"0.5 eV": 39, "0.75 eV": 22, "1 eV": 18, "1.25 eV": 24, "1.5 eV": 21, "2 eV": 14, "3 eV": 14, "5 eV": 9.3}, "colour_CIELAB": {"L*": 71, "a*": 2, "b*": 2, "C*": 3}, "sunlight_absorbed_by_an_opaque_piece_percent": 50, "daylight_through_a_10_nm_film_percent": 32, "width_of_hyperbolic_range_eV": 0.0, "absorption_of_a_small_sphere_in_water_um2_per_um3": {"400 to 700 nm": 14, "700 to 1350 nm": 6.3}, "mean_interband_ε2_from_800_to_2500_nm": 23}, "structure": {"cell": {"a": 4.191, "c": 9.866}, "sites": [["La", "2g", 0, 0.5, 0.2546], ["Ir", "1a", 0, 0, 0], ["Ir", "1b", 0.5, 0.5, 0], ["Ir", "2g", 0, 0.5, 0.625], ["Ge", "1c", 0.5, 0.5, 0.5], ["P", "1d", 0, 0, 0.5], ["P", "2g", 0, 0.5, 0.8642]], "relaxed_in": "r²SCAN", "starting_structure": "a calculated one from the Alexandria database"}, "ground_state": {"method": "r²SCAN", "program": "dft", "energy_above_hull_meV_per_atom": 56, "magnetic_order": "none"}, "notes_on_the_results": {"notes": ["The free electrons' plasma energy is 3.54 eV (4.0 across c and 2.4 along c). The plasmon is given for light polarised across c, where the crystal conducts best. That polarisation's ε₁ first rises through zero at 1.00 eV, but with an ε₂ of 16 that is too damped to count as a plasmon. The lowest zero that is sharp, or has little loss, is the plasmon at 18.16 eV.", "Up to 8 eV, the mean ε₂ of the transitions between bands has a local peak of 24 at 1.3 eV. For light polarised across c, the ε₂ of the transitions between bands is already over 1 at 0.3 eV, the lowest energy that is looked at, so no onset is given. A clear window, in which it stays under 1 just above the plasmon, is looked for only where the plasmon lies under 5 eV.", "At 633 nm, depending on the polarisation, it reflects 43% across c and 49% along c, a contrast of 6 points.", "The absorption of a small sphere of it in water has no strong, clear peak between 0.5 and 5 eV, but rises to 41 μm² per μm³ by 5 eV. The sphere's plasmon needs ε₁ near −3.5 and a small ε₂.", "From 1.39 eV to 1.97 eV, ε₁ is negative for one polarisation and positive for another, and that is the widest of several such stretches. But to count as hyperbolic it has to be larger in size than ε₂ in both, and no such range is 0.05 eV wide. Within that stretch it comes nearest at 1.68 eV, where ε is 4.6 + 18i across c and −4.5 + 20i along c."]}, "run_times": {"this_property": ["r²SCAN single point with independent-particle optics (10 atoms, 384 k-points, 192-point k-mesh for the optics, 157 bands, k·p interpolation between the k-points): 2.6 min on 4 vCPUs (Intel Xeon)."]}}